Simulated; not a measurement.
{"series": "the step H in the O vacancy → the vacancy + H on a nearby anion, in a cell of charge +1, at the O vacancy of amorphous Al₂O₃ in a stack of amorphous Al₂O₃ on monolayer MoS₂, by its depth at interface 1, monolayer MoS₂ under amorphous Al₂O₃", "what_changes": "its depth, and with it the local bonds and strain, which differ from site to site", "about": "These values are gathered from the members' own records, and the series may have further members that aren't given here. A pair of members is compared in the methods that have both. The methods disagree on it if two put it in opposite orders, each by more than any stated margin, and it's otherwise too close to tell if one is within that margin. Signs are counted likewise. A percentage is null where the mean size is within the margin. Agreement between methods doesn't show that they're right.", "quantities": [{"quantity": "the barrier from the start, in eV", "methods_and_checks": ["Plane-wave PAW DFT, with waves that fade out about a cutoff of 510 eV and end at 561, the one k-point (¼, ¼, ¼) and 0.01 eV of Gaussian smearing. A learned potential proposed each route, and r²SCAN and HSE06 each relaxed its ends and its elastic band, unless a member's note says otherwise. The other hybrids are single points on HSE06's path, and the other functionals on r²SCAN's. Each member has its own lowest route, so the partner atoms can differ, as well as what the series changes. A route has a start and an end. Each is this route's own local minimum, with the reactants or the products side by side, and their lowest form can lie well under it. In this stack r²SCAN has rVV10 and HSE06 has D3(BJ), and the others have no dispersion. Against 10 measured activation energies of H₂'s reaction with dangling bonds and of the H's loss, with zero-point terms, HSE06 was 0.35 eV off on average (16% of their size). That missed our marks, but beat predicting no change between like cases. The others' mean misses were: HISS 0.36 eV (17%), r²SCAN 0.39 eV (18%). At the Si and Ge of a channel, its barriers counted from H₂ in the gas were on average 0.33 eV too low (21%), and its energies to free an H atom 0.48 eV too high (18%). Some of the measured barriers count from H₂ dissolved in the oxide, which could move that first error by 0.1 eV (6%) either way. Those are all in Si, SiGe, SiC or SiO₂, and no other material's, passivant's or step's energy was checked. On amorphous Al₂O₃ on monolayer MoS₂: The disorder of so small a cell leaves a built-in field of about 0.4 V/nm in the film, in HSE06, which shifts its levels with depth."], "members": [{"member": "at a depth of 1.5 Å (O134, which was bonded to three Al)", "note": "In HSE06 an atom over 5 Å away moves by over 0.4 Å between the ends, so the energies may include a change in the stack itself. The two paths differ in whether Al49–O129, Al82–O137, Al99–O135, Al82–H211, Al64–O137 and Al108–O135 change, so some of the functionals' spread may come from that.", "HSE06": 2.71, "HISS": 2.99, "r²SCAN": 2.56}, {"member": "at a depth of 2.1 Å (O167, which was bonded to three Al)", "note": "In HSE06 and r²SCAN the program warned that an end may lie above its minimum, which would make the barrier from it too low. In HSE06 and r²SCAN an atom over 5 Å away moves by over 0.4 Å between the ends, so the energies may include a change in the stack itself. In r²SCAN the path dips at least 0.08 eV under its start on that side of the top, so the barrier from that dip is higher.", "HSE06": 2.31, "HISS": 2.52, "r²SCAN": 2.35}, {"member": "at a depth of 3.7 Å (O154, which was bonded to three Al)", "HSE06": 3.08, "HISS": 3.4, "r²SCAN": 3.05}, {"member": "at a depth of 6.2 Å (O147, which was bonded to three Al)", "note": "In HSE06 an atom over 5 Å away moves by over 0.4 Å between the ends, so the energies may include a change in the stack itself. The two paths differ in whether Al49–O129, Al58–O141 and Al99–O135 change, so some of the functionals' spread may come from that.", "HSE06": 3.06, "HISS": 3.35, "r²SCAN": 3.05}], "agreement": {"margin": 0.05, "all methods": {"on_each_member's_sign": {"agree": 4, "disagree": 0}, "on_each_pair's_order": {"agree": 5, "disagree": 0, "too_close_to_tell": 1}}, "HISS against HSE06": {"on_each_member's_sign": {"agree": 4, "disagree": 0}, "on_each_pair's_order": {"agree": 5, "disagree": 0, "too_close_to_tell": 1}, "mean_difference": 0.275, "mean_absolute_difference_as_percent_of_the_mean_size": 9.9, "mean_absolute_difference_in_changes_between_members_as_percent_of_their_mean_size": 12.8}, "r²SCAN against HSE06": {"on_each_member's_sign": {"agree": 4, "disagree": 0}, "on_each_pair's_order": {"agree": 5, "disagree": 0, "too_close_to_tell": 1}, "mean_difference": -0.0375, "mean_absolute_difference_as_percent_of_the_mean_size": 2.1, "mean_absolute_difference_in_changes_between_members_as_percent_of_their_mean_size": 22.2}}}, {"quantity": "the reverse barrier, in eV", "methods_and_checks": ["Plane-wave PAW DFT, with waves that fade out about a cutoff of 510 eV and end at 561, the one k-point (¼, ¼, ¼) and 0.01 eV of Gaussian smearing. A learned potential proposed each route, and r²SCAN and HSE06 each relaxed its ends and its elastic band, unless a member's note says otherwise. The other hybrids are single points on HSE06's path, and the other functionals on r²SCAN's. Each member has its own lowest route, so the partner atoms can differ, as well as what the series changes. A route has a start and an end. Each is this route's own local minimum, with the reactants or the products side by side, and their lowest form can lie well under it. In this stack r²SCAN has rVV10 and HSE06 has D3(BJ), and the others have no dispersion. Against 10 measured activation energies of H₂'s reaction with dangling bonds and of the H's loss, with zero-point terms, HSE06 was 0.35 eV off on average (16% of their size). That missed our marks, but beat predicting no change between like cases. The others' mean misses were: HISS 0.36 eV (17%), r²SCAN 0.39 eV (18%). At the Si and Ge of a channel, its barriers counted from H₂ in the gas were on average 0.33 eV too low (21%), and its energies to free an H atom 0.48 eV too high (18%). Some of the measured barriers count from H₂ dissolved in the oxide, which could move that first error by 0.1 eV (6%) either way. Those are all in Si, SiGe, SiC or SiO₂, and no other material's, passivant's or step's energy was checked. On amorphous Al₂O₃ on monolayer MoS₂: The disorder of so small a cell leaves a built-in field of about 0.4 V/nm in the film, in HSE06, which shifts its levels with depth."], "members": [{"member": "at a depth of 1.5 Å (O134, which was bonded to three Al)", "note": "In HSE06 an atom over 5 Å away moves by over 0.4 Å between the ends, so the energies may include a change in the stack itself. The two paths differ in whether Al49–O129, Al82–O137, Al99–O135, Al82–H211, Al64–O137 and Al108–O135 change, so some of the functionals' spread may come from that.", "HSE06": 1.43, "HISS": 1.55, "r²SCAN": 1.29}, {"member": "at a depth of 2.1 Å (O167, which was bonded to three Al)", "note": "In HSE06 and r²SCAN the program warned that an end may lie above its minimum, which would make the barrier from it too low. In HSE06 and r²SCAN an atom over 5 Å away moves by over 0.4 Å between the ends, so the energies may include a change in the stack itself. In r²SCAN the path dips at least 0.08 eV under its start on that side of the top, so the barrier from that dip is higher.", "HSE06": 1.54, "HISS": 1.68, "r²SCAN": 1.34}, {"member": "at a depth of 3.7 Å (O154, which was bonded to three Al)", "HSE06": 0.32, "HISS": 0.37, "r²SCAN": 0.22}, {"member": "at a depth of 6.2 Å (O147, which was bonded to three Al)", "note": "In HSE06 an atom over 5 Å away moves by over 0.4 Å between the ends, so the energies may include a change in the stack itself. The two paths differ in whether Al49–O129, Al58–O141 and Al99–O135 change, so some of the functionals' spread may come from that.", "HSE06": 0.85, "HISS": 0.89, "r²SCAN": 0.77}], "agreement": {"margin": 0.05, "all methods": {"on_each_member's_sign": {"agree": 4, "disagree": 0}, "on_each_pair's_order": {"agree": 5, "disagree": 0, "too_close_to_tell": 1}}, "HISS against HSE06": {"on_each_member's_sign": {"agree": 4, "disagree": 0}, "on_each_pair's_order": {"agree": 6, "disagree": 0}, "mean_difference": 0.0875, "mean_absolute_difference_as_percent_of_the_mean_size": 8.5, "mean_absolute_difference_in_changes_between_members_as_percent_of_their_mean_size": 8.7}, "r²SCAN against HSE06": {"on_each_member's_sign": {"agree": 4, "disagree": 0}, "on_each_pair's_order": {"agree": 5, "disagree": 0, "too_close_to_tell": 1}, "mean_difference": -0.13, "mean_absolute_difference_as_percent_of_the_mean_size": 12.6, "mean_absolute_difference_in_changes_between_members_as_percent_of_their_mean_size": 9.4}}}, {"quantity": "the reaction energy, in eV", "methods_and_checks": ["Plane-wave PAW DFT, with waves that fade out about a cutoff of 510 eV and end at 561, the one k-point (¼, ¼, ¼) and 0.01 eV of Gaussian smearing. A learned potential proposed each route, and r²SCAN and HSE06 each relaxed its ends and its elastic band, unless a member's note says otherwise. The other hybrids are single points on HSE06's path, and the other functionals on r²SCAN's. Each member has its own lowest route, so the partner atoms can differ, as well as what the series changes. A route has a start and an end. Each is this route's own local minimum, with the reactants or the products side by side, and their lowest form can lie well under it. In this stack r²SCAN has rVV10 and HSE06 has D3(BJ), and the others have no dispersion. Against 10 measured activation energies of H₂'s reaction with dangling bonds and of the H's loss, with zero-point terms, HSE06 was 0.35 eV off on average (16% of their size). That missed our marks, but beat predicting no change between like cases. The others' mean misses were: HISS 0.36 eV (17%), r²SCAN 0.39 eV (18%). At the Si and Ge of a channel, its barriers counted from H₂ in the gas were on average 0.33 eV too low (21%), and its energies to free an H atom 0.48 eV too high (18%). Some of the measured barriers count from H₂ dissolved in the oxide, which could move that first error by 0.1 eV (6%) either way. Those are all in Si, SiGe, SiC or SiO₂, and no other material's, passivant's or step's energy was checked. On amorphous Al₂O₃ on monolayer MoS₂: The disorder of so small a cell leaves a built-in field of about 0.4 V/nm in the film, in HSE06, which shifts its levels with depth."], "members": [{"member": "at a depth of 1.5 Å (O134, which was bonded to three Al)", "note": "In HSE06 an atom over 5 Å away moves by over 0.4 Å between the ends, so the energies may include a change in the stack itself. The two paths differ in whether Al49–O129, Al82–O137, Al99–O135, Al82–H211, Al64–O137 and Al108–O135 change, so some of the functionals' spread may come from that.", "HSE06": 1.27, "HISS": 1.44, "r²SCAN": 1.27}, {"member": "at a depth of 2.1 Å (O167, which was bonded to three Al)", "note": "In HSE06 and r²SCAN the program warned that an end may lie above its minimum, which would make the barrier from it too low. In HSE06 and r²SCAN an atom over 5 Å away moves by over 0.4 Å between the ends, so the energies may include a change in the stack itself. In r²SCAN the path dips at least 0.08 eV under its start on that side of the top, so the barrier from that dip is higher.", "HSE06": 0.78, "HISS": 0.85, "r²SCAN": 1.01}, {"member": "at a depth of 3.7 Å (O154, which was bonded to three Al)", "HSE06": 2.76, "HISS": 3.03, "r²SCAN": 2.83}, {"member": "at a depth of 6.2 Å (O147, which was bonded to three Al)", "note": "In HSE06 an atom over 5 Å away moves by over 0.4 Å between the ends, so the energies may include a change in the stack itself. The two paths differ in whether Al49–O129, Al58–O141 and Al99–O135 change, so some of the functionals' spread may come from that.", "HSE06": 2.21, "HISS": 2.46, "r²SCAN": 2.28}], "agreement": {"margin": 0.05, "all methods": {"on_each_member's_sign": {"agree": 4, "disagree": 0}, "on_each_pair's_order": {"agree": 6, "disagree": 0}}, "HISS against HSE06": {"on_each_member's_sign": {"agree": 4, "disagree": 0}, "on_each_pair's_order": {"agree": 6, "disagree": 0}, "mean_difference": 0.19, "mean_absolute_difference_as_percent_of_the_mean_size": 10.8, "mean_absolute_difference_in_changes_between_members_as_percent_of_their_mean_size": 9.9}, "r²SCAN against HSE06": {"on_each_member's_sign": {"agree": 4, "disagree": 0}, "on_each_pair's_order": {"agree": 6, "disagree": 0}, "mean_difference": 0.0925, "mean_absolute_difference_as_percent_of_the_mean_size": 5.3, "mean_absolute_difference_in_changes_between_members_as_percent_of_their_mean_size": 10.0}}}]}